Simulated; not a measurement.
{"formula": "CrSe2", "space_group": "R3m", "property": "band gap and magnetic moments under pressure", "method": {"name": "r²SCAN+rVV10, from cells of slightly less and more volume with the shape and atoms relaxed, at 0 K", "program": "dft", "known_error": "In our tests of r²SCAN on nine mostly stiff crystals without moments, the gap's dE/d ln V was on average 1.0 eV from the measured one and its dE/dP 7 meV per GPa, though a soft crystal's error per GPa can be many times that, and those tests say nothing of a magnet's slopes."}, "notes": ["Its molecules, chains or layers are only weakly bound to one another, so the modulus, and any slope per GPa, is rough.", "The remaining notes are on the crystal's structure and ground state.", "Without a U, the gap in r²SCAN+rVV10 of a compound with moments on an open d shell can be several times too narrow.", "r²SCAN+rVV10 can choose the wrong magnetic order, or give one to a crystal that really has none."], "caution": "Some of these results are doubtful; see the notes after them.", "structure": {"cell": {"a": 3.302, "c": 19.253}, "sites": [["Cr", "3a", 0, 0, 0], ["Se", "3a", 0, 0, 0.252], ["Se", "3a", 0, 0, 0.4148]], "relaxed_in": "r²SCAN+rVV10", "starting_structure": "a guess, made by putting other elements into another crystal's structure, and relaxing or resizing it with learned potentials"}, "values": {"gap_slope_with_pressure_meV_per_GPa": -106, "gap_slope_with_log_volume_eV": 3.27, "least_direct_gap_slope_with_log_volume_eV": -0.25, "log_moment_slope_with_log_volume": 0.6, "hydrostatic_bulk_modulus_GPa": 30.9}, "ground_state": {"method": "r²SCAN+rVV10", "program": "dft", "energy_above_hull_meV_per_atom": 151, "band_gap_eV": 0.34, "magnetic_order": "antiferromagnetic", "kind_of_order_is_decided_in_this_method": false}, "notes_on_the_results": {"notes": ["With 1% less and more volume (steps of 0.01 in ln V), and the shape and atoms relaxed, in the same magnetic order, the pressure changes by +0.32 and −0.29 GPa, which is a bulk modulus of 30.9 GPa. Each 1% of volume changes a by 0.13% and c by 0.74%.", "The r²SCAN+rVV10 gap changes by −34 meV when squeezed and by +32 meV when stretched, so dE/d ln V is 3.27 eV and dE/dP is −105.8 meV per GPa.", "The least direct gap changes by +2 meV when squeezed and by −3 meV when stretched, so its dE/d ln V is −0.25 eV and its dE/dP is 8.0 meV per GPa.", "The integral of the spin density's size, which is 0.93 μB per atom, changes by −0.62% when squeezed and by +0.58% when stretched, so d ln m/d ln V is 0.60.", "A slope of under 1 eV in the volume is within the method's error, so even its sign is unsure.", "The remaining notes are on the crystal's structure and ground state.", "Another structure of this formula, one from the Materials Project in space group P-3m1, lies 107 meV per atom below the crystal.", "The magnetic order is undecided, since the states that were compared may fill their orbitals differently.", "In its magnetic order, a distortion strains the crystal by up to 0.8% and shifts atoms by up to 0.01 Å, which is averaged out in the structure that is given."]}, "run_times": {"this_property": ["r²SCAN+rVV10 relaxation in a fixed cell, 9 runs (12 atoms, 168 k-points, spin-polarised): from 33 s (3 steps) to 1.7 min (1 step) on 16 vCPUs, summing to 11 min.", "r²SCAN+rVV10 single point with band energies, 3 runs (12 atoms, 168 k-points, bands at 98 k-points, spin-polarised): 38 to 55 s each on 16 vCPUs (Intel Xeon), summing to 2.4 min.", "Together these used 3.6 vCPU-hours."]}}